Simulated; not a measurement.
{"property": "local vibrational modes of a defect", "host": "wurtzite GaN", "formula": "GaN", "defect": "B on a site of Ga paired with Fe on a site of Ga", "symbol": "B_Ga–Fe_Ga", "charge": "-1", "space_group_of_the_host": "P6_3mc", "series": ["Local modes of B on a site of Ga paired with another defect, in wurtzite GaN", "Local modes of B_Ga–Fe_Ga in wurtzite GaN, by charge", "Local modes of B_Ga–Fe_Ga(-1) across hosts"], "method": "Every value is calculated by DFT, and not measured, in the plane-wave PAW program VASP 6.6.1, and is in the meta-GGA r²SCAN unless it's under another method's name. The cell has 72 sites, on the lattice of r²SCAN in our DFT code, with one mean-value k-point, a cutoff of 500 eV and the PAW files B_GW, Fe_pv, Ga_d_GW and N_GW_new. Its charge has a uniform background, and its forces no correction for that. Each run began with a rough one in PBEsol, from neutral atoms, whose mismatch in charge can set off a BRMIX warning there. The form and spin that it starts from were the lowest at this charge in HSE06, in a search of many sites, shapes and spins in our DFT code, on an earlier build, in which this charge is stable for some Fermi levels. That leaves out states whose carrier spreads into the host's bands. Such a search misses a lower form in about 4% of cases. r²SCAN relaxed that start, and moved the light atom (B#1) by ±0.02 Å along three axes. The other force constants began as the perfect supercell's in r²SCAN, with guessed springs for new bonds. Those that a local mode needs were then calculated, by further moves along it, until at least 95% of it lay along calculated moves. That analysis is by our own code. To compare methods, the screened hybrid HSE06 and the GGAs PBEsol and RPBE were each set to relax the defect in that cell, and to move it there along the highest of those modes, up to three (only the highest of a degenerate set), allowing for a small change in their shape. All keep that one lattice. Each method's own would change its values. There is no dispersion term, spin–orbit coupling, temperature or zero-point expansion of the lattice.", "lab_check": "For modes of heavier atoms, r²SCAN passed a check against 45 measured lines in semiconductors, with none in an oxide. It found no mode for one. Its harmonic values of the rest were 2.0% off on average and 9% at worst, and its changes between defects in one host were 8% off, with the right sign in 269 of the 270 that were over 3%. HSE06 was about 2% off, and PBEsol and RPBE 3 to 4% too low. Over both H and heavier atoms, 45 isotope shifts were 4.6% off. Most of the measured lines were read in abstracts, reviews and tables, and no mode in a gap of the host's bands was among them.", "known_error": "In 95 defects in oxides, nitrides and other crystals with wide gaps, a cell of about twice this size changed local modes by 0.5% on average and 2.6% at most, but for one that relaxed otherwise. A 2×2×2 k-mesh changed those of about 120 defects by 0.2% on average and 3% at most. Harder PAW files at 950 eV changed 115 defects' modes by 0.5% on average and 7% at most. Moving every atom changed three defects' by at most 0.2%. A mode near a band's edge can count as local in one cell and not in another, and one can be missed if it's weakly localised, above all in a gap, or if it lies mostly on a displaced neighbour. Under 1,000 cm⁻¹ HSE06's values, which come from its forces, are now and then rough. ", "definitions": "A local mode here lies outside the perfect crystal's phonon bands (over 1% above their top, or in a gap and 2.5% clear of them), and has at least 30% of its kinetic energy on the light atoms and their neighbours. The defect's other atoms may have modes of their own, which are given apart, and only where they were calculated and lie over 2% above the bands. The point group is that of the atoms within about 3 Å of the defect, to 0.05 Å. Modes that it makes degenerate are given as one, at their mean, since the cell's shape and its k-points can split them, and can lower the point group too. Wavenumbers are harmonic unless they're called anharmonic, and are for each element's commonest isotope. Whether a mode shows in infrared absorption or Raman scattering isn't calculated. A light atom's force constants and own wavenumbers are with every other atom held, along its three principal axes, and aren't lines of a spectrum. Its quartiles are those of the wavenumbers among which its kinetic energy along that axis is shared once all atoms move. Inside the host's bands these are rough, since they rest mostly on the perfect crystal's force constants, and are no sharp lines. A small v is a vacancy.", "notes": ["In the search this charge was not stable in r²SCAN, so it may not occur in equilibrium.", "HSE06 gave no result. Its run didn't finish.", "PBEsol has no value for a mode that may mix strongly with others in that method, or that it found unstable.", "RPBE has no value for a mode that may mix strongly with others in that method, or that it found unstable."], "structure_in_r²SCAN": {"shape": "One B lies on a 4-fold site of Ga, with 4 N at 1.59 to 1.70 Å. One Fe lies on a 4-fold site of Ga, with 4 N at 2.03 to 2.08 Å. Those two atoms are 3.13 Å apart.", "point_group": "C1", "atoms_Å": {"B#1": "0.000 0.000 0.000", "N#2": "-0.033 1.490 -0.546", "N#3": "-1.347 -0.823 -0.532", "N#4": "1.383 -0.792 -0.538", "N#5": "0.020 0.001 1.700", "Fe#6": "1.555 2.718 -0.011", "N#7": "0.031 -0.001 -3.260", "N#8": "3.259 1.825 -0.669", "N#9": "1.616 2.780 2.032"}, "largest_force_left_eV/Å": 0.006}, "electrons_in_r²SCAN": {"net_spin_μB": 4, "moments_in_the_atoms'_spheres_μB": {"N#2": 0.05, "Fe#6": 3.43, "N#8": 0.05, "N#9": 0.05}, "least_gap_within_one_spin_at_the_k_point_eV": 0.94, "energies_of_other_net_spins_above_it_unrelaxed_eV": {"2 μB": 1.08, "6 μB": 1.54}}, "top_of_the_host's_phonon_bands_in_r²SCAN": "742 cm⁻¹, from the force constants of a perfect cell of 156 sites. Those lack the long-range field of the longest longitudinal optical waves, which may lie higher, or in a gap. Without that field a gap among the optical bands can also close, and a mode in it then isn't listed.", "local_modes": [{"r²SCAN_wavenumber_cm⁻¹": 810, "degeneracy": 1, "lies": "9% above the host's phonon bands", "shares_of_its_kinetic_energy": {"B#1": 0.53, "N#2": 0.17, "N#5": 0.06, "N#3": 0.06, "N#4": 0.05}, "moves_for_a_longest_of_1": {"B#1": "0.00 -0.95 0.32", "N#2": "-0.05 0.47 -0.19", "N#3": "-0.16 0.18 -0.16", "N#4": "0.17 0.16 -0.16", "N#5": "0.00 0.27 0.12", "N#7": "0.00 0.09 0.00", "N#8": "-0.04 0.06 -0.03", "N#9": "-0.04 0.02 -0.05"}, "changes_of_bonds_with_those_moves": {"B#1–N#2": 1.5, "B#1–N#3": -0.27, "B#1–N#4": -0.24, "B#1–N#5": -0.2}, "direction_of_B#1's_move": "71° from the c axis", "isotopes_in_r²SCAN": [{"change": "¹⁰B in place of ¹¹B at B#1", "wavenumber_cm⁻¹": 833, "shift_cm⁻¹": 22.2}, {"change": "¹⁵N in place of ¹⁴N at N#2", "wavenumber_cm⁻¹": 806, "shift_cm⁻¹": -4.1}], "by_method_cm⁻¹": {"r²SCAN": 810, "PBEsol": 801, "RPBE": 815}, "methods'_range_as_%_of_their_mean": 1.7}, {"r²SCAN_wavenumber_cm⁻¹": 759, "degeneracy": 1, "lies": "2% above the host's phonon bands, but so near them that the longest longitudinal optical waves, which the cell lacks, may reach it", "shares_of_its_kinetic_energy": {"B#1": 0.29, "N#2": 0.16, "N#3": 0.14, "N#7": 0.08, "N#5": 0.06, "N#4": 0.05}, "moves_for_a_longest_of_1": {"B#1": "-0.57 0.25 0.79", "N#2": "0.35 -0.24 -0.51", "N#3": "0.32 -0.12 -0.51", "N#4": "-0.15 0.14 -0.31", "N#5": "0.35 -0.15 0.09", "N#7": "0.10 -0.05 0.46", "N#8": "-0.12 -0.14 -0.09", "N#9": "0.12 0.13 -0.02"}, "changes_of_bonds_with_those_moves": {"B#1–N#3": -0.12, "B#1–N#4": 0.75, "B#1–N#5": -0.68}, "direction_of_B#1's_move": "38° from the c axis", "isotopes_in_r²SCAN": [{"change": "¹⁰B in place of ¹¹B at B#1", "wavenumber_cm⁻¹": 771, "shift_cm⁻¹": 11.8}], "by_method_cm⁻¹": {"r²SCAN": 759, "PBEsol": 738, "RPBE": 749}, "methods'_range_as_%_of_their_mean": 2.7}, {"r²SCAN_wavenumber_cm⁻¹": 511, "degeneracy": 1, "lies": "in the gap between the host's phonon bands, from 342 to 538 cm⁻¹", "motion": "It mainly stretches N#5–B#1.", "shares_of_its_kinetic_energy": {"N#5": 0.3, "B#1": 0.26, "N#4": 0.21, "N#2": 0.03}, "moves_for_a_longest_of_1": {"B#1": "0.23 -0.31 -0.92", "N#2": "0.29 -0.02 -0.10", "N#3": "0.11 0.12 -0.14", "N#4": "-0.78 0.15 0.07", "N#5": "0.04 -0.04 0.95", "N#8": "0.08 -0.08 -0.01"}, "changes_of_bonds_with_those_moves": {"B#1–N#3": -0.37, "B#1–N#4": -1.37, "B#1–N#5": 1.87}, "direction_of_B#1's_move": "23° from the c axis", "isotopes_in_r²SCAN": [{"change": "¹⁰B in place of ¹¹B at B#1", "wavenumber_cm⁻¹": 517, "shift_cm⁻¹": 6.3}]}, {"r²SCAN_wavenumber_cm⁻¹": 507, "degeneracy": 1, "lies": "in the gap between the host's phonon bands, from 342 to 538 cm⁻¹", "motion": "It's mostly a motion of other atoms, with under a tenth of its kinetic energy on B#1.", "shares_of_its_kinetic_energy": {"N#8": 0.22, "N#2": 0.15, "N#3": 0.12, "N#9": 0.1, "N#4": 0.1, "N#5": 0.08, "Fe#6": 0.02, "B#1": 0.02}, "moves_for_a_longest_of_1": {"B#1": "0.21 0.17 -0.21", "N#2": "-0.68 -0.14 -0.45", "N#3": "0.66 -0.22 0.27", "N#4": "0.56 0.36 0.06", "N#5": "0.29 0.39 0.33", "Fe#6": "0.11 -0.02 -0.11", "N#7": "0.02 -0.10 0.00", "N#8": "-0.77 0.51 0.37", "N#9": "-0.09 0.02 0.67"}, "changes_of_bonds_with_those_moves": {"B#1–N#2": -0.19, "B#1–N#3": -0.33, "B#1–N#4": 0.12, "B#1–N#5": 0.54}}, {"r²SCAN_wavenumber_cm⁻¹": 463, "degeneracy": 1, "lies": "in the gap between the host's phonon bands, from 342 to 538 cm⁻¹", "shares_of_its_kinetic_energy": {"N#2": 0.21, "B#1": 0.19, "N#4": 0.14, "N#5": 0.11, "N#3": 0.1, "N#9": 0.02}, "moves_for_a_longest_of_1": {"B#1": "-0.26 0.94 -0.21", "N#2": "-0.24 0.84 -0.31", "N#3": "-0.18 0.61 -0.12", "N#4": "-0.33 0.66 -0.08", "N#5": "-0.16 0.60 -0.21", "Fe#6": "-0.06 -0.09 0.00", "N#8": "-0.07 0.08 0.03", "N#9": "0.04 0.07 -0.29"}, "isotopes_in_r²SCAN": [{"change": "¹⁰B in place of ¹¹B at B#1", "wavenumber_cm⁻¹": 467, "shift_cm⁻¹": 3.9}]}, {"r²SCAN_wavenumber_cm⁻¹": 457, "degeneracy": 1, "lies": "in the gap between the host's phonon bands, from 342 to 538 cm⁻¹", "shares_of_its_kinetic_energy": {"B#1": 0.24, "N#5": 0.16, "N#4": 0.14, "N#2": 0.13, "N#3": 0.11}, "moves_for_a_longest_of_1": {"B#1": "-0.51 0.12 0.85", "N#2": "-0.35 -0.01 0.54", "N#3": "-0.31 0.05 0.52", "N#4": "-0.38 0.09 0.54", "N#5": "-0.25 0.11 0.65", "N#7": "-0.02 0.01 0.10", "N#9": "-0.02 -0.03 0.11"}, "changes_of_bonds_with_those_moves": {"B#1–N#4": 0.22, "B#1–N#5": -0.19}, "direction_of_B#1's_move": "32° from the c axis", "isotopes_in_r²SCAN": [{"change": "¹⁰B in place of ¹¹B at B#1", "wavenumber_cm⁻¹": 462, "shift_cm⁻¹": 4.6}]}, {"r²SCAN_wavenumber_cm⁻¹": 433, "degeneracy": 1, "lies": "in the gap between the host's phonon bands, from 342 to 538 cm⁻¹", "shares_of_its_kinetic_energy": {"N#2": 0.35, "B#1": 0.18, "N#3": 0.12, "N#4": 0.07, "N#5": 0.05, "N#8": 0.03, "Fe#6": 0.03}, "moves_for_a_longest_of_1": {"B#1": "0.66 0.32 0.36", "N#2": "0.83 0.42 0.37", "N#3": "0.45 0.34 0.18", "N#4": "0.37 0.14 0.18", "N#5": "0.26 0.15 0.20", "Fe#6": "-0.11 -0.08 -0.04", "N#7": "0.01 0.02 0.05", "N#8": "0.27 -0.12 -0.08", "N#9": "0.02 0.01 0.23"}, "changes_of_bonds_with_those_moves": {"B#1–N#3": 0.21, "B#1–N#5": -0.16}, "isotopes_in_r²SCAN": [{"change": "¹⁰B in place of ¹¹B at B#1", "wavenumber_cm⁻¹": 436, "shift_cm⁻¹": 3.4}, {"change": "¹⁵N in place of ¹⁴N at N#2", "wavenumber_cm⁻¹": 427, "shift_cm⁻¹": -5.6}]}], "light_atoms_in_r²SCAN": [{"atom": "B#1", "neighbours_Å": {"N#2": 1.587, "N#3": 1.665, "N#4": 1.682, "N#5": 1.7}, "principal_axes": [{"axis": "-0.02 -0.96 0.29", "force_constant_eV/Å²": 19.6, "own_wavenumber_cm⁻¹": 696, "quartiles_cm⁻¹": [510, 810, 810]}, {"axis": "-1.00 0.03 0.01", "force_constant_eV/Å²": 14.7, "own_wavenumber_cm⁻¹": 603, "quartiles_cm⁻¹": [460, 570, 750]}, {"axis": "0.02 0.29 0.96", "force_constant_eV/Å²": 13.9, "own_wavenumber_cm⁻¹": 586, "quartiles_cm⁻¹": [460, 510, 750]}]}], "bonds_by_method_Å": {"B#1–N#2": {"r²SCAN": 1.587, "PBEsol": 1.594, "RPBE": 1.588}}, "host_crystal": {"primitive_cell_Å": ["3.1839 0.0000 0.0000", "-1.5920 2.7574 0.0000", "0.0000 0.0000 5.1846"], "supercell_matrices": {"72 sites": [[-2, 1, 1], [2, -1, 1], [3, 3, 1]]}}, "run_times": ["r²SCAN relaxation, force constants and local modes, in VASP, in the small cell (72 atoms): 15,507 s on 16 vCPUs (Intel Xeon).", "another method's or cell's relaxation and displacements, in VASP, with no result as it passed its time limit: 43,204 s on 32 vCPUs (AMD EPYC).", "another method's or cell's relaxation and displacements, in VASP, with no result as it passed its time limit: 43,204 s on 60 vCPUs (Intel Xeon).", "PBEsol relaxation and displacements, in VASP, in the small cell, begun again by direct minimisation as density mixing had failed (72 atoms): 2,295 s on 16 vCPUs (AMD EPYC).", "RPBE relaxation and displacements, in VASP, in the small cell, begun again by direct minimisation as density mixing had failed (72 atoms): 2,537 s on 16 vCPUs (Intel Xeon).", "r²SCAN single point at another spin, in VASP, in the small cell, 2 runs (72 atoms): 181 to 197 s each on 16 vCPUs (AMD EPYC, Intel Xeon)."]}